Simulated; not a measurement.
{"formula": "C20H16Br2", "space_group": "P-1", "property": "effective masses", "method": {"name": "r²SCAN+rVV10 without spin–orbit coupling or phonons, as the bare bands' conductivity masses, averaged over each edge's carriers at 300 K", "program": "The DFT code and BoltzTraP2 26.3.1"}, "notes": ["A carrier's mass is the harmonic mean over directions.", "The distance to the next band is the least at one k-point, among the states within 0.1 eV of the edge.", "Coordinates of k are in the reciprocal axes of the conventional cell.", "The remaining notes are on the crystal's structure and ground state.", "In a crystal of molecules, the gap in r²SCAN+rVV10 was typically 35 to 45% narrower than by G₀W₀ in our tests."], "caution": "Some of these results are doubtful; see the notes after them.", "structure": {"cell": {"a": 4.231, "b": 7.487, "c": 12.464, "alpha": 94.97, "beta": 98.7, "gamma": 95.92}, "sites": [["C", "2i", -0.0026, 0.315, 0.4816], ["C", "2i", 0.0329, 0.6094, 0.4143], ["C", "2i", 0.0303, 0.422, 0.3976], ["C", "2i", 0.0524, 0.1844, 0.8553], ["C", "2i", 0.0751, 0.7276, 0.3273], ["C", "2i", 0.1091, 0.3032, 0.778], ["C", "2i", 0.1821, 0.9628, 0.169], ["C", "2i", 0.3064, 0.8796, 0.3511], ["C", "2i", 0.3614, 0.9959, 0.2734], ["C", "2i", 0.3748, 0.4522, 0.8095], ["H", "2i", 0.0013, 0.1703, 0.4665], ["H", "2i", 0.0589, 0.3588, 0.3185], ["H", "2i", 0.1991, 0.21, 0.9356], ["H", "2i", 0.227, 0.0521, 0.1077], ["H", "2i", 0.4528, 0.9011, 0.4314], ["H", "2i", 0.4558, 0.5134, 0.7412], ["H", "2i", 0.4244, 0.5859, 0.1356], ["H", "2i", 0.4517, 0.8904, 0.707], ["Br", "2i", 0.2372, 0.6568, 0.899]], "relaxed_in": "r²SCAN+rVV10", "starting_structure": "a measured one from the Crystallography Open Database"}, "values": {"electron_mass_mₑ": 1.7, "electron_masses_by_direction_mₑ": {"at 9° from [01−1]": 0.72, "at 21° from the normal to the ac plane": 3.2, "at 7° from the normal to the bc plane": 11}, "electron_density_of_states_mass_mₑ": 2.8, "effective_density_of_conduction_states_at_300_K_per_cm3": 1.2e+20, "conduction_bottom_at": "zone-boundary point k = (0.5, 0, 0)", "distance_to_the_next_conduction_band_eV": 0.4, "hole_mass_mₑ": 5.8, "hole_masses_by_direction_mₑ": {"at 9° from a": 3.4, "at 20° from the normal to the ab plane": 6.2, "at 12° from the normal to the ac plane": 16}, "hole_density_of_states_mass_mₑ": 6.1, "effective_density_of_valence_states_at_300_K_per_cm3": 3.8e+20, "valence_top_at": "zone-boundary point k = (0, 0.5, 0)", "distance_to_the_next_valence_band_eV": 0.2}, "ground_state": {"method": "r²SCAN+rVV10", "program": "dft", "energy_above_hull_meV_per_atom": 137, "magnetic_order": "none"}, "notes_on_the_results": {"on_the_method": {"known_error": "We have no test on crystals of molecules or on bands as narrow as its holes', whose masses depend strongly on the functional, and whose real carriers often hop as small polarons."}}, "run_times": {"this_property": ["r²SCAN+rVV10 single point with band energies, 6 runs (38 atoms, 30 k-points): from 10 s (bands at 1 k-point) to 28 s (bands at 320 k-points) on 16 vCPUs (AMD EPYC), summing to 1.9 min.", "BoltzTraP2, band interpolation and Boltzmann transport (38 atoms, 5 bands, 600 irreducible k-points): 8 s on 4 vCPUs (AMD EPYC).", "Together these used 31 vCPU-minutes."]}}